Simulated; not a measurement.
{"formula": "Sr4NiCoFe2O12", "space_group": "Cm", "property": "plasma frequency and Fermi velocity", "method": {"name": "r²SCAN+U (U = 2.4 eV on Ni, 2.3 eV on Co and 2.5 eV on Fe)", "program": "The DFT code and BoltzTraP2 26.3.1", "known_error": "In our tests on 28 metals, its plasma frequencies missed the measured ones by 13% in the median and were mostly too high, most of all in the magnets Fe and FeSn, at 1.7 and 2.6 times the measured."}, "notes": ["BoltzTraP2 interpolated the bands from 693 irreducible k-points. The sums over the Fermi surface are at 300 K, without spin–orbit coupling. The plasma frequency is Drude's, unscreened. All electrons are taken to have one mean free path λ, which isn't calculated. Correlations that make electrons heavier are left out.", "These figures depend on the U, and this method can leave a real Mott insulator metallic.", "These are the figures of the magnetic order that is given, and can change much with that order.", "The remaining notes are on the crystal's structure and ground state.", "r²SCAN+U can choose the wrong magnetic order, or give one to a crystal that really has none.", "With a U, an order of the d orbitals can distort a crystal far more than it really does."], "caution": "The crystal's structure or ground state is in some doubt; see the notes after the results.", "structure": {"cell": {"a": 9.358, "b": 5.439, "c": 9.347, "beta": 108.57}, "sites": [["Sr", "2a", 0, 0, 0], ["Sr", "2a", 0.2452, 0, 0.7514], ["Sr", "2a", 0.4952, 0, 0.4964], ["Sr", "2a", 0.7497, 0, 0.2447], ["Ni", "2a", 0.3757, 0, 0.124], ["Co", "2a", 0.6227, 0, 0.8756], ["Fe", "2a", 0.1229, 0, 0.3699], ["Fe", "2a", 0.8716, 0, 0.6224], ["O", "2a", 0.2529, 0, 0.2538], ["O", "2a", 0.5041, 0, 0.9929], ["O", "2a", 0.7328, 0, 0.748], ["O", "2a", 0.9945, 0, 0.497], ["O", "4b", 0.0035, 0.2462, 0.2502], ["O", "4b", 0.245, 0.2512, 0.5007], ["O", "4b", 0.2506, 0.2483, 0.998], ["O", "4b", 0.4873, 0.2577, 0.7454]], "relaxed_in": "r²SCAN+U (U = 2.4 eV on Ni, 2.3 eV on Co and 2.5 eV on Fe)", "starting_structure": "a calculated one from the Materials Project"}, "values": {"plasma_frequency_eV": 2.37, "rms_fermi_velocity_1e5_m_per_s": 3.5, "resistivity_times_mean_free_path_1e-16_ohm_m2": 38.7, "lowest_plasma_frequency_eV": 2.3, "highest_plasma_frequency_eV": 2.45, "resistivity_times_mean_free_path_along_best_axis_1e-16_ohm_m2": 35.1, "resistivity_times_mean_free_path_along_worst_axis_1e-16_ohm_m2": 41.0, "spin_polarisation_of_current_percent": 95}, "ground_state": {"method": "r²SCAN+U", "program": "dft", "energy_above_hull_meV_per_atom": 47, "magnetic_order": "ferromagnetic"}, "notes_on_the_results": {"notes": ["The plasma frequency is 2.45 eV along b, 2.37 at 16° from [10−1] and 2.30 at 16° from [101], with a root mean square of 2.37.", "The resistivity times λ is 35.1 × 10⁻¹⁶ Ω m² along b, 40.6 normal to the ab plane and 41.0 along a, with a harmonic mean of 38.7.", "The mean plasma frequency is 2.34 eV for the majority spin and 0.39 eV for the minority spin, which add in squares. In these sums the two spins have 0.13 and 0.07 states per eV and atom, with root-mean-square velocities of 4.29 and 0.96 × 10⁵ m/s. With one relaxation time, the current's spin polarisation is 95%, in favour of the majority spin.", "The remaining notes are on the crystal's structure and ground state.", "The crystal's relaxation began in space group R3m with 20 atoms in the primitive cell, and didn't keep that symmetry.", "The crystal comes out as a metal with its U, which suits insulators: a U favours moments, and an order of charges or orbitals that would open a gap can be missed."]}, "run_times": {"this_property": ["r²SCAN+U single point with band energies, 6 runs (20 atoms, 405 k-points, spin-polarised): from 73 s (bands at 104 k-points) to 2.0 min (bands at 320 k-points) on 16 vCPUs, summing to 9.9 min.", "BoltzTraP2, band interpolation and Boltzmann transport, 3 runs (20 atoms): from 6 s (12 bands, 104 irreducible k-points) to 12 s (13 bands, 693 irreducible k-points) on 4 vCPUs (AMD EPYC), summing to 27 s.", "Together these used 2.7 vCPU-hours."]}}